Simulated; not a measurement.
{"formula": "Y3CoGa3Si2", "space_group": "P-62m", "property": "orbital make-up of the electronic states", "method": {"name": "r²SCAN, with Löwdin's projections of the states", "program": "our DFT code", "known_error": "In our tests on 61 crystals, our DFT code and VASP agreed within 0.05 eV on a centre and 1 point on a share nine times in ten, but another choice of orbitals often changes a share by 10 to 60% of itself, and typically moves a centre by 0.1 eV, or by 0.3 for an early metal's d and 0.7 for a metal's p."}, "notes": ["Our DFT code projects the states on free atoms' orbitals, made orthogonal by Löwdin's method, and our own script averages over energy, so counts and shares are approximate.", "A shell's centre is the mean energy of the middle 80% of its filled states, over all its element's atoms, and its marks are the means around their 10% and 90% points. Its count includes its share of the bonds, so a formally empty shell has one too.", "Energies are from the Fermi level, and states are counted down to −12 eV, or −17 for Y 4d, Ga 4s, Ga 4p and Si 3p. A shell may have gaps between its marks, so its centre is a mean and needn't be a level. Weight in a distant band can pull a mark far out, and the centre too.", "Densities of states are of both spins, and are converged to about 5%, except beside narrow peaks and in dips. Those at the Fermi level are averaged over about 0.1 eV, so beside a steep edge they take in its tail.", "The rest of the states lies in shells that aren't named, such as most elements' outer s, or in no orbital, as between the atoms. Most metals' empty p shells aren't projected on, so their neighbours' counts and shares take in part of that weight.", "The d shell of Y is wide enough to take in part of the neighbours' states, so its weight in the filled states and at the Fermi level can be too high.", "The remaining notes are on the crystal's structure and ground state.", "r²SCAN puts the magnetic metals Cr, Fe and Co too low in energy beside many of their compounds, so one that has been made can seem unstable, most of all where that element is among its competing phases."], "caution": "The crystal's structure or ground state is in some doubt; see the notes after the results.", "structure": {"cell": {"a": 6.847, "c": 4.125}, "sites": [["Y", "3f", 0.4016, 0, 0], ["Co", "1a", 0, 0, 0], ["Ga", "3g", 0.7675, 0, 0.5], ["Si", "2d", "1/3", "2/3", 0.5]], "relaxed_in": "r²SCAN", "starting_structure": "a calculated one from the Alexandria database"}, "values": {"filled_shells": {"Y 4d": {"electrons_per_atom": 2.2, "centre_eV": -2.77, "lower_mark_eV": -7.5, "upper_mark_eV": -0.6}, "Co 3d": {"electrons_per_atom": 7.9, "centre_eV": -1.74, "lower_mark_eV": -2.9, "upper_mark_eV": -0.9}, "Ga 4s": {"electrons_per_atom": 1.1, "centre_eV": -7.02, "lower_mark_eV": -9.8, "upper_mark_eV": -2.7}, "Ga 4p": {"electrons_per_atom": 2.2, "centre_eV": -3.57, "lower_mark_eV": -8.2, "upper_mark_eV": -1.1}, "Si 3p": {"electrons_per_atom": 2.9, "centre_eV": -2.96, "lower_mark_eV": -6.3, "upper_mark_eV": -1.3}}, "states_at_the_fermi_level_per_eV_per_atom": 0.23, "mean_states_per_eV_per_atom_in_ranges_from_the_fermi_level": {"−1.5 to 0 eV": 0.53, "−0.3 to 0 eV": 0.21, "0 to 0.3 eV": 0.33, "0 to 1.5 eV": 0.5}, "shares_at_the_fermi_level_percent": {"Y 4d": 52, "Co 3d": 17, "Ga 4p": 16, "Si 3p": 8, "Ga 4s": 2, "the rest": 6}, "states_at_the_fermi_level_per_eV_per_atom_of_its_element": {"Y 4d": 0.36, "Co 3d": 0.35, "Ga 4s": 0.012, "Ga 4p": 0.11, "Si 3p": 0.081}}, "ground_state": {"method": "r²SCAN", "program": "our DFT code", "energy_above_hull_meV_per_atom": 110, "magnetic_order": "antiferromagnetic"}, "notes_on_the_results": {"notes": ["Within 1.5 eV of the Fermi level the density of states, per eV and atom and averaged over about 0.1 eV, is highest (1.24) at the lower end of that range. Within 1.5 eV of the Fermi level it is lowest (0.21) at −0.15 eV.", "The remaining notes are on the crystal's structure and ground state.", "Only some starts reach its moments, and DFT often gives such a metal moments that the real one lacks, so this one's may not be real."]}, "run_times": {"this_property": ["Our DFT code, r²SCAN single point with density of states (18 atoms, 180 k-points, 968-point k-mesh for the density of states, spin-polarised): 1.8 min on 16 vCPUs (AMD EPYC)."]}}